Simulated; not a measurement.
{"formula": "SiC", "space_group": "F-43m", "property": "a dopant's or impurity's charge states, levels and formation energy", "of": {"defect": "Cr on Si's site"}, "series": ["Guests on Si's site in SiC (F-43m)", "Cr on Si's site in different crystals"], "results": {"r²SCAN": {"method": {"name": "r²SCAN supercell at one k-point, searched from several starting structures in PBEsol, corrected for its size, and set against HSE06's band edges, with the energies of the states that are stable or nearly so from a larger supercell of 144 atoms", "program": "VASP 6.6.1 for the supercells and the alignment of the band edges, and our DFT code for the host's permittivities, gap in HSE06 and competing phases, with our own scripts for the search, the relaxations and the size correction", "known_error": "As it's run here, against 45 measured levels of 3d metals on a site (19 in Si or Ge), this method was 0.21 eV off on average, or 17% of the gap (101% at worst), and mostly too high, where guessing mid-gap is 24% off. Any that it didn't find in the gap (8) count as at its edge. That missed our pass mark, since it often mistook the change from one guest to another. As it's run here, 30 levels of 3d metals were 0.19 eV from measured ones on average, or 22% of their mean depth, and mostly too high. Any that it didn't find in the gap (1) count as at its edge. The tests of the method as it's run here weren't blind: the calculation, and our rules for which values count, were refined after results on those cases had been seen, though nothing was fitted to them. With earlier builds and no larger supercell, a blind test passed our mark on 28 levels of Ti to Cu, nearly all in tetrahedral semiconductors, whose depths were 0.18 eV from measured ones on average (21% of the mean depth), though both in gaps of over 3.5 eV were 0.8 eV too high. Formation energies were checked only for 8 interstitial 3d metals in Si, and were 0.43 eV (16%) from measured ones on average, and mostly too low.", "formation_energies": "They are VASP's, all lowered by 0.04 eV, which is our DFT code's difference from it on single points at a charge of 0, each with its own elements. That is because VASP's PAW files here are lighter."}, "values": {"host_band_gap_in_HSE06_eV": 2.23, "stable_charges": [2, 1, 0], "transition_levels": [{"charges": "+2/+1", "above_valence_band_eV": 0.15, "below_conduction_band_eV": 2.08}, {"charges": "+1/0", "above_valence_band_eV": 0.58, "below_conduction_band_eV": 1.64}], "formation_energy_with_fermi_level_at_valence_band_top_eV": {"+2": 1.05, "+1": 1.2, "0": 1.78, "-1": 4.46}, "formation_energy_with_fermi_level_in_mid_gap_eV": 1.78, "growth_for_these_energies": {"favours_the_defect": "most", "chemical_potentials_from_elements_at_0_K_eV": {"Cr": -0.01, "Si": -0.59}, "in_equilibrium_with": ["elemental C", "solid Cr₃Si from the Materials Project"]}, "unpaired_electrons": {"+2": 0, "+1": 1, "0": 2}}, "bader_charges": {"method": "Bader's partition of r²SCAN's density in our DFT code, on VASP's structures and spins, in units of e. They are usually much smaller than formal charges.", "by_the_cell's_charge": {"+2": {"guest": 1.51, "atom_that_it_replaces": 2.89, "nearest_neighbours": [{"element": "C", "count": 4, "mean_charge": -2.25, "in_the_perfect_crystal": -2.89}]}, "+1": {"guest": 1.48, "atom_that_it_replaces": 2.89, "nearest_neighbours": [{"element": "C", "count": 4, "mean_charge": -2.39, "in_the_perfect_crystal": -2.89}]}, "0": {"guest": 1.43, "atom_that_it_replaces": 2.89, "nearest_neighbours": [{"element": "C", "count": 4, "mean_charge": -2.53, "in_the_perfect_crystal": -2.89}]}}}, "second_code": {"method": "Our DFT code repeated the stable states in r²SCAN as single points on VASP's structures and spins, with its own PAW files and its own energies of the elements. It then searched each for a lower electronic state, with the spin free and the atoms held. The structures, the band edges, any change in a larger supercell and any hydrogen-like estimate are taken from the first calculation, so those aren't checked.", "levels_above_valence_band": {"(+2/+1)": {"VASP_eV": 0.15, "dft_eV": 0.14, "difference_as_percent_of_the_gap": -0.1}, "(+1/0)": {"VASP_eV": 0.58, "dft_eV": 0.58, "difference_as_percent_of_the_gap": -0.1}}, "formation_energy_from_the_elements_in_mid_gap": {"VASP_eV": 2.39, "dft_eV": 2.36, "difference_as_percent": -1.5}, "search_by_charge": {"+2": "It found no state more than 0.05 eV lower.", "+1": "It found no state more than 0.05 eV lower.", "0": "It found no state more than 0.05 eV lower."}}, "g0w0": {"method": "Our DFT code ran G₀W₀ from r²SCAN, without spin–orbit coupling, on the host's own cell, with a k-mesh of 6×6×6, and on the defect's closed shells, with the supercell's 72 sites and one k-point. A closed shell's quasiparticle gives the level with the atoms held, and our own code corrects that for the cell's size, taking its charge as a point. VASP's energy of the relaxation that follows is added where an electron leaves, and subtracted where one arrives. A level that takes several electrons at once is the mean of its steps. These levels weren't converged in the cell's size or checked against measurements, and a d or f level can depend strongly on the functional from which G₀W₀ starts.", "host's_gap_eV": 2.59, "levels": {"(+2/+1)": {"r²SCAN's_level_as_percent_of_HSE06's_gap": 7, "G₀W₀'s_level_above_its_valence_band_eV": 0.24, "as_percent_of_its_gap": 9, "steps": [{"from_charge": 2, "to_charge": 1, "G₀W₀'s_level_with_the_atoms_held_eV": 0.44, "r²SCAN's_relaxation_energy_eV": 0.3, "change_in_a_larger_supercell_eV": 0.1}]}}}}, "HSE06": {"method": {"name": "HSE06 supercell at one k-point, with the atoms relaxed from where r²SCAN left them after a search in PBEsol, and corrected for its size, with r²SCAN's changes of energy in a larger supercell of 144 atoms", "program": "Our DFT code, after the semilocal runs in VASP 6.6.1, with our own scripts for the search, the relaxations and the size correction", "known_error": "As it's run here, against 45 measured levels of 3d metals on a site (19 in Si or Ge), this method was 0.18 eV off on average, or 16% of the gap (101% at worst), where guessing mid-gap is 24% off. Any that it didn't find in the gap (7) count as at its edge. That missed our pass mark, since it often mistook the change from one guest to another. As it's run here, 30 levels of 3d metals were 0.18 eV from measured ones on average, or 21% of their mean depth. Any that it didn't find in the gap (5) count as at its edge. The tests of the method as it's run here weren't blind: the calculation, and our rules for which values count, were refined after results on those cases had been seen, though nothing was fitted to them."}, "values": {"host_band_gap_eV": 2.23, "stable_charges": [1, 0], "transition_levels": [{"charges": "+1/0", "above_valence_band_eV": 0.15, "below_conduction_band_eV": 2.08}]}}, "DD-RSH-CAM": {"method": {"name": "DD-RSH-CAM supercell at one k-point, with the atoms relaxed from where r²SCAN left them after a search in PBEsol, and corrected for its size, with r²SCAN's changes of energy in a larger supercell of 144 atoms", "program": "Our DFT code, after the semilocal runs in VASP 6.6.1, with our own scripts for the search, the relaxations and the size correction", "known_error": "As it's run here, against 42 measured levels of 3d metals on a site (19 in Si or Ge), this method was 0.23 eV off on average, or 19% of the gap (89% at worst), where guessing mid-gap is 24% off. Any that it didn't find in the gap (7) count as at its edge. That missed our pass mark, since it often mistook the change from one guest to another. It gave no value for 3 more. As it's run here, 27 levels of 3d metals were 0.44 eV from measured ones on average, or 51% of their mean depth. We count that as a miss. Any that it didn't find in the gap (7) count as at its edge. It gave no value for 3 more, which may be the harder ones. The tests of the method as it's run here weren't blind: the calculation, and our rules for which values count, were refined after results on those cases had been seen, though nothing was fitted to them."}, "values": {"host_band_gap_eV": 2.44, "stable_charges": [0, -1], "transition_levels": [{"charges": "0/-1", "above_valence_band_eV": 2.34, "below_conduction_band_eV": 0.11}]}}}, "formation_energy_from_the_elements_in_mid_gap": {"about": "The guest comes from its element at 0 K, and any atom that it replaces returns to its own, so no compound limits their chemical potentials. The Fermi level is in the middle of HSE06's gap, and each method has its own lowest charge there. The elements have r²SCAN's structures and magnetic orders in each method, but for weak moments and moves worth under 0.05 eV, and any change that r²SCAN found in a larger supercell is added in each. Unless it's noted otherwise, the r²SCAN and rev-vdW-DF2 values are VASP's, shifted by our DFT code's difference from it on single points in r²SCAN. The HSE06 value comes from the same code and supercells as its levels, with no dispersion forces. The rev-vdW-DF2 value comes from single points in VASP on r²SCAN's structures and spins, at each charge within 0.5 eV of the lowest in r²SCAN. HSE06's and rev-vdW-DF2's formation energies haven't been checked against measurements. HSE06's value rests on elemental Cr, and a hybrid is poorly suited to a magnetic metal.", "r²SCAN": {"program": "VASP, shifted towards our DFT code", "charge": 0, "energy_eV": 2.36}, "HSE06": {"program": "our DFT code", "charge": 0, "energy_eV": 2.66, "by_charge_with_fermi_level_at_valence_band_top_eV": {"+1": 2.51, "0": 2.66}}, "rev-vdW-DF2": {"program": "VASP, shifted towards our DFT code", "charge": 0, "energy_eV": 2.54}, "agreement": {"on_the_sign": "they agree", "spread_eV": 0.3, "spread_as_percent_of_the_mean_size": 12}}, "explaining_quantities": {"about": "These are for the first supercell, and the charges that came out stable, except those whose energy is only an estimate. Each functional relaxes from the last one's structure, and stops once it's predicted to gain under 8 meV more (16 in r²SCAN, after its first step), so distances may be a few hundredths of an Å off its own minimum, or still the last one's. One k-point can split bonds that should be equal, by as much as 6% for a soft centre in a narrow gap, and so a splitting of that size doesn't show a real distortion. A guest's move off its site may be false too. Orbitals are Kohn–Sham ones at the supercell's one k-point, which misses the band edges, and count from that functional's own valence-band top with no correction for the cell's charge, so they aren't transition levels. The nearest atoms needn't all be bonded.", "host_band_edges_on_r²SCAN's_structure_with_the_mean_potentials_aligned": {"r²SCAN": {"valence_band_top_eV": 0.0, "conduction_band_bottom_eV": 1.72}, "HSE06": {"valence_band_top_eV": -0.49, "conduction_band_bottom_eV": 1.74}}, "host_static_permittivity_in_r²SCAN_principal_values": [9.9, 9.9, 9.9], "r²SCAN": {"moments_and_shares": "within VASP's atomic spheres", "nearest_atoms_of_the_replaced_atom_Å": {"C": [1.89, 1.89, 1.89, 1.89]}, "by_charge": {"+2": {"no_atom_moved_in_this_functional": true, "nearest_atoms_Å": {"C": [1.86, 1.86, 1.86, 1.86]}, "guest_off_its_site_Å": 0.01, "largest_move_of_a_host_atom_Å": 0.04, "the_cell's_moment_μB": 0, "highest_filled_orbital": {"eV": -0.34, "percent_on_the_guest": 4}, "lowest_empty_orbital": {"eV": 0.49, "percent_on_the_guest": 75}}, "+1": {"no_atom_moved_in_this_functional": true, "nearest_atoms_Å": {"C": [1.89, 1.89, 1.89, 1.9]}, "guest_off_its_site_Å": 0.0, "largest_move_of_a_host_atom_Å": 0.03, "the_cell's_moment_μB": 1, "moment_on_the_guest_μB": 1.11, "highest_filled_orbital": {"eV": -0.07, "percent_on_the_guest": 66}, "lowest_empty_orbital": {"eV": 0.41, "percent_on_the_guest": 72}}, "0": {"no_atom_moved_in_this_functional": true, "nearest_atoms_Å": {"C": [1.94, 1.94, 1.94, 1.94]}, "guest_off_its_site_Å": 0.0, "largest_move_of_a_host_atom_Å": 0.06, "the_cell's_moment_μB": 2, "moment_on_the_guest_μB": 1.9, "highest_filled_orbital": {"eV": 0.19, "percent_on_the_guest": 69}, "lowest_empty_orbital": {"eV": 2.11, "percent_on_the_guest": 46}}}}, "HSE06": {"moments_and_shares": "Hirshfeld's and Voronoi's, in our DFT code", "nearest_atoms_of_the_replaced_atom_Å": {"C": [1.89, 1.89, 1.89, 1.89]}, "by_charge": {"+1": {"no_atom_moved_in_this_functional": true, "nearest_atoms_Å": {"C": [1.89, 1.89, 1.89, 1.9]}, "guest_off_its_site_Å": 0.0, "largest_move_of_a_host_atom_Å": 0.03, "the_cell's_moment_μB": 1, "moment_on_the_guest_μB": 1.16, "highest_filled_orbital": {"eV": -0.29, "percent_on_the_guest": 2}, "lowest_empty_orbital": {"eV": 1.35, "percent_on_the_guest": 64}}, "0": {"nearest_atoms_Å": {"C": [1.94, 1.94, 1.95, 1.95]}, "guest_off_its_site_Å": 0.0, "largest_move_of_a_host_atom_Å": 0.06, "the_cell's_moment_μB": 2, "moment_on_the_guest_μB": 2.05, "highest_filled_orbital": {"eV": -0.2, "percent_on_the_guest": 5}, "lowest_empty_orbital": {"eV": 2.67, "percent_on_the_guest": 20}}}}, "DD-RSH-CAM": {"moments_and_shares": "Hirshfeld's and Voronoi's, in our DFT code", "nearest_atoms_of_the_replaced_atom_Å": {"C": [1.89, 1.89, 1.89, 1.89]}, "by_charge": {"0": {"nearest_atoms_Å": {"C": [1.95, 1.95, 1.95, 1.95]}, "guest_off_its_site_Å": 0.0, "largest_move_of_a_host_atom_Å": 0.07, "the_cell's_moment_μB": 2, "moment_on_the_guest_μB": 2.25, "highest_filled_orbital": {"eV": -0.21, "percent_on_the_guest": 2}, "lowest_empty_orbital": {"eV": 2.91, "percent_on_the_guest": 19}}, "-1": {"nearest_atoms_Å": {"C": [2.01, 2.01, 2.02, 2.02]}, "guest_off_its_site_Å": 0.03, "largest_move_of_a_host_atom_Å": 0.16, "the_cell's_moment_μB": 3, "moment_on_the_guest_μB": 2.79, "highest_filled_orbital": {"eV": 1.23, "percent_on_the_guest": 27}, "lowest_empty_orbital": {"eV": 3.1, "percent_on_the_guest": 16}}}}}, "structure": {"host": {"relaxed_in": "r²SCAN", "relaxed_by": "our DFT code", "cell": {"a": 4.357}, "sites": [["Si", "4a", 0, 0, 0], ["C", "4c", 0.25, 0.25, 0.25]], "starting_structure": "a measured one from the Crystallography Open Database"}, "defect_in_r²SCAN": {"supercell_vectors_Å": [[0.0, -4.357, 8.713], [8.713, 0.0, 4.357], [-4.357, 8.713, 0.0]], "the_16_nearest_atoms_from_the_guest_by_charge_Å": {"+2": [["C", -1.07, 1.07, -1.07], ["C", 1.07, -1.08, -1.07], ["C", -1.07, -1.08, 1.07], ["C", 1.07, 1.08, 1.07], ["Si", -0.03, 2.19, 2.19], ["Si", 2.19, -0.03, 2.19], ["Si", 2.19, 2.19, -0.03], ["Si", 2.19, 0.03, -2.2], ["Si", -2.2, 0.03, 2.19], ["Si", -2.2, 2.19, 0.03], ["Si", 0.03, 2.2, -2.2], ["Si", 2.19, -2.2, 0.03], ["Si", 0.03, -2.2, 2.19], ["Si", -2.2, -0.04, -2.2], ["Si", -2.2, -2.2, -0.04], ["Si", -0.04, -2.2, -2.2]], "+1": [["C", 1.1, -1.08, -1.09], ["C", -1.1, -1.08, 1.1], ["C", 1.11, 1.08, 1.1], ["C", -1.11, 1.08, -1.1], ["Si", -0.02, 2.18, 2.18], ["Si", 0.01, 2.19, -2.18], ["Si", 2.18, 2.19, -0.02], ["Si", -0.02, -2.19, -2.19], ["Si", -2.19, 2.19, 0.02], ["Si", 0.02, -2.19, 2.19], ["Si", -2.19, -2.19, -0.02], ["Si", 2.18, -2.19, 0.02], ["Si", 2.19, 0.02, -2.19], ["Si", -2.19, 0.02, 2.19], ["Si", 2.19, -0.02, 2.19], ["Si", -2.19, -0.03, -2.2]], "0": [["C", 1.11, -1.12, -1.12], ["C", -1.12, -1.12, 1.12], ["C", 1.12, 1.12, 1.12], ["C", -1.12, 1.12, -1.12], ["Si", 2.18, 0.0, -2.18], ["Si", 2.18, 2.18, -0.01], ["Si", 0.0, 2.19, 2.18], ["Si", -2.19, 0.01, 2.18], ["Si", 2.18, -2.19, 0.01], ["Si", 2.19, -0.01, 2.18], ["Si", 0.0, 2.18, -2.19], ["Si", -2.19, 2.19, 0.01], ["Si", -2.19, -2.19, -0.01], ["Si", 0.0, -2.19, 2.19], ["Si", -2.19, -0.01, -2.19], ["Si", -0.01, -2.19, -2.18]]}}}, "notes": {"on all the methods": ["Charges from +2 to −4 were calculated, in a supercell of 72 atoms whose images lie 9.7 Å apart. There, at one mean-value k-point, away from Γ, VASP relaxed 50 defect structures with PBEsol, and then, with r²SCAN, the best at each charge that the defect held. A relaxation stops, often at its first step in the second functional, once it is predicted to gain under 4 meV more in the first or 8 meV in the second (16 after its first step), and that gain is counted. One that runs out of steps may have up to 50 meV left. The size correction (after Kumagai and Oba) uses a static permittivity of 9.9. Of the structures in PBEsol, 16 began from random distortions, at charges of +2, +1, 0 and −1. Where PBEsol left other forms near the best there, the lowest few were relaxed in r²SCAN too. That stage found no clearly lower state that is counted.", "Only the nearest neighbours are listed, so longer bonds may be left out.", "Every value leaves out spin–orbit coupling, which in r²SCAN hardly changes the host's gap.", "The host was relaxed with its symmetry kept. On a coarser k-mesh that both codes took, VASP's gap with the supercell's PAW files differs from our DFT code's in HSE06 by +0.004 eV (+0.2%), and in DD-RSH-CAM by +0.025 eV (+1.0%).", "DD-RSH-CAM's share of exact exchange comes from the electronic permittivity in r²SCAN, and wasn't made self-consistent. Fitted to the screening in the random-phase approximation on r²SCAN's bands, its inverse range is 1.45 Å⁻¹.", "The search can still miss a lower structure. In 91 settled defects of a random sample, twelve further random starting structures at each charge that they held lowered the least energy at some Fermi level by over 0.1 eV in 11, in r²SCAN's first supercell. The median of those falls was 0.4 eV (17% of the gap), and the largest 1.9 eV. Counting unstable charges too, 27 of 424 states fell by over 0.1 eV. This record's values include no such further random structures.", "To scale any error here, 0.1 eV is 4.5% of this crystal's gap in HSE06. The tests and other runs of ours that the methods' notes cite mostly used earlier builds of the programs."], "on r²SCAN": ["Aligned by the mean electrostatic potential, HSE06's valence-band top lies 0.49 eV below r²SCAN's, and its conduction-band bottom 0.01 eV above r²SCAN's, whose gap is 1.72 eV with the supercell's settings. Unless it is said below, a deep level stays put while those edges move, so its depth changes by that edge's shift.", "With r²SCAN, VASP also relaxed the states that are stable or nearly so in a larger supercell, of 144 atoms whose images lie 12.7 Å apart, and corrected them likewise. That changed their energies by −0.16 eV at +2, −0.06 eV at +1 and 0.00 eV at 0. The results include those changes, while the structures and the relaxation that follows a capture are the first cell's. Any other charge takes the change of the nearest one that was repeated. Counting from the valence-band top, the first cell alone gave (+2/+1) at 0.04 eV; (+1/0) at 0.53 eV. A still larger cell might move (+2/+1) by up to as much again, either way.", "No negative state was found to be stable in the gap (though the crossing (0/−1) lies only 0.45 eV inside the conduction band).", "At a charge of +2, it has 4 C at 1.86 Å, where Si had 4 C at 1.89 Å. At a charge of +1, with one unpaired electron and 79% of the atoms' spin on one Cr, it has 4 C at 1.89 Å, where Si had 4 C at 1.89 Å. At a charge of 0, with two unpaired electrons and 86% of the atoms' spin on one Cr, it has 4 C at 1.94 Å, where Si had 4 C at 1.89 Å.", "The atoms then move, by 0.5 amu^½ Å in mass-weighted distance, and give 0.34 eV to phonons, so the emission peaks at 1.30 eV. Of that relaxation, 0.11 eV is the correction for the cell's size, mostly for the ions' polarisation beyond it. The motion and its forces are only those within the cell. By the forces that set off that motion, the phonons' mean energy is 93 meV, and so the Huang–Rhys factor is 3.7. That makes the band 0.42 eV wide at half its height in the cold, and 0.43 eV at 300 K. The two states' parabolas cross 1.2 eV up, which is the classical barrier to capture without light. Any error in HSE06's gap passes into these energies. Stiff modes rule the phonons' mean energy, so the Huang–Rhys factor is a lower bound. This isn't the light of a transition within Cr's own d or f shells, which wasn't calculated. In our tests of an earlier version of this method in GaN, emission peaks were 0.15 to 0.9 eV too low, or 4 to 26% of its gap.", "Where Cr has a partly filled d or f shell, its levels are less sure, since r²SCAN misplaces such a shell. That near the valence-band top, and at so high a charge, (+2/+1) may not lie in the gap at all, given the error of the correction for the cell's size.", "With the Fermi level at the valence-band top, the formation energy is 7.62 eV at a charge of −2 and 11.22 eV at −3. By these runs those charges are never stable, and in a larger cell the defect may not keep them.", "No formation energy is given at a charge of −4, where the spin that lay lowest in PBEsol had some of its charge in a band, so that the one that was kept may be an excited state.", "The level (+2/+1) lies inside r²SCAN's own valence band, and would leave the gap if it moved with that edge to HSE06's.", "The chemical potentials rest on energies at 0 K in r²SCAN, by our DFT code, of the elements, the host and any competing phases, each relaxed within its symmetry and searched for lower magnetic states in small cells. Those phases were picked from lists of known and predicted crystals by earlier calculations and learned potentials' estimates, so one may have been missed. Unmeasured cells that seem to be only the host with a little of the guest weren't counted."], "on HSE06": ["Our DFT code then relaxed the perfect cell and eight of the defect's structures in HSE06, on the same lattice. The perfect cell's atoms hardly moved. The valence-band top is the perfect cell's highest level, moved by HSE06's step from its k-point to the true top, and the gap of 2.2 eV is HSE06's by our DFT code.", "At each structure's end our DFT code searched for a lower electronic state, with the net spin free. The atoms were held in that search, so it can miss a state that is lower only once they have moved. At a charge of −4 it found a state 1.93 eV lower, with a net moment of 4.0 μB, which isn't counted, since a carrier is in a band or a wide orbital there, which gains too much by exchange with itself in so small a cell.", "With r²SCAN, VASP also relaxed the states that are stable or nearly so in a larger supercell, of 144 atoms whose images lie 12.7 Å apart, and corrected them likewise. That changed their energies by −0.16 eV at +2, −0.06 eV at +1 and 0.00 eV at 0. HSE06 wasn't run in that cell, and its energies at those charges are given the same changes. A still larger cell might move a level by up to as much again, either way. Any other charge takes the change of the nearest one that was repeated.", "As the Fermi level rises through the gap, the defect's charge goes from +1 to 0. (+1/0) lies 0.15 eV above the valence-band top and 2.08 eV below the conduction-band bottom. No negative state was found to be stable in the gap (though the crossing (0/−1) lies only 0.21 eV inside the conduction band).", "Counting from the valence-band top, the study from r²SCAN's energies, in the same gap, has (+2/+1) at 0.15 eV; (+1/0) at 0.58 eV.", "At a charge of +1, with one unpaired electron and 83% of the atoms' spin on one Cr, it has 4 C at 1.89 Å, where Si had 4 C at 1.89 Å. At a charge of 0, with two unpaired electrons and 90% of the atoms' spin on one Cr, it has 4 C at 1.95 Å, where Si had 4 C at 1.89 Å.", "The defect's own relaxation in HSE06 gained 0.01 eV at +2, 0.00 eV at +1, 0.00 eV at 0, 0.02 eV at −1, 0.03 eV at −2, 0.03 eV at −3 and 0.04 eV at −4.", "Where Cr has a partly filled d or f shell, its levels are less sure, since its starting structures and spins come from semilocal functionals, and a hybrid too can misplace such a shell."], "on DD-RSH-CAM": ["Our DFT code then relaxed the perfect cell and eight of the defect's structures in DD-RSH-CAM, on the same lattice. The perfect cell's atoms hardly moved. The valence-band top is the perfect cell's highest level, moved by DD-RSH-CAM's step from its k-point to the true top, and the gap of 2.4 eV is DD-RSH-CAM's by our DFT code. DD-RSH-CAM's share of exact exchange falls from 100% at short range to 15% at long range, which is the inverse of the crystal's electronic permittivity, and is half way between at 0.3 Å.", "At each structure's end our DFT code searched for a lower electronic state, with the net spin free. The atoms were held in that search, so it can miss a state that is lower only once they have moved. For the states that count it found none more than 0.03 eV lower.", "With r²SCAN, VASP also relaxed the states that are stable or nearly so in a larger supercell, of 144 atoms whose images lie 12.7 Å apart, and corrected them likewise. That changed their energies by −0.16 eV at +2, −0.06 eV at +1 and 0.00 eV at 0. DD-RSH-CAM wasn't run in that cell, and its energies at those charges are given the same changes. A still larger cell might move a level by up to as much again, either way. Any other charge takes the change of the nearest one that was repeated.", "As the Fermi level rises through the gap, the defect's charge goes from 0 to −1. (0/−1) lies 2.34 eV above the valence-band top and 0.11 eV below the conduction-band bottom. No positive state was found to be stable in the gap (though the crossing (+1/0) lies only 0.16 eV inside the valence band).", "Counting from the valence-band top, the study from r²SCAN's energies, in HSE06's gap of 2.2 eV, has (+2/+1) at 0.15 eV; (+1/0) at 0.58 eV.", "At a charge of 0, with two unpaired electrons and 87% of the atoms' spin on one Cr, it has 4 C at 1.95 Å, where Si had 4 C at 1.89 Å. At a charge of −1, with three unpaired electrons and 90% of the atoms' spin on one Cr, it has 4 C at 2.02 Å, where Si had 4 C at 1.89 Å.", "In DD-RSH-CAM some of the charge is in a band at a charge of −4, so that state is left out.", "The defect's own relaxation in DD-RSH-CAM gained 0.02 eV at +2, 0.00 eV at +1, 0.01 eV at 0, 0.06 eV at −1, 0.09 eV at −2 and 0.04 eV at −3.", "Where Cr has a partly filled d or f shell, its levels are less sure, since its starting structures and spins come from semilocal functionals, and a hybrid too can misplace such a shell.", "The level (0/−1) lies so near the conduction-band bottom that the charge −1 may not be stable."]}, "run_times": ["HSE06 single point, with a search for lower states, in our DFT code (72 atoms): 85 s on 8 vCPUs (AMD EPYC).", "HSE06 relaxation, with a search for lower states, in our DFT code (72 atoms): 34 s on 8 vCPUs (AMD EPYC).", "HSE06 band edges of the host in our DFT code (2 atoms): 5 s on 16 vCPUs (AMD EPYC).", "HSE06 relaxation, with a search for lower states, in our DFT code, 8 runs (72 atoms): 17 to 31 s each on one H200.", "DD-RSH-CAM single point, with a search for lower states, in our DFT code (72 atoms): 107 s on 8 vCPUs (AMD EPYC).", "DD-RSH-CAM relaxation, with a search for lower states, in our DFT code (72 atoms): 48 s on 8 vCPUs (AMD EPYC).", "DD-RSH-CAM band edges of the host in our DFT code (2 atoms): 7 s on 16 vCPUs (AMD EPYC).", "DD-RSH-CAM relaxation, with a search for lower states, in our DFT code, 8 runs (72 atoms): 29 to 49 s each on one H200.", "HSE06 single point of a reference in our DFT code, 2 runs (2 atoms): 7 to 29 s each on 8 vCPUs (AMD EPYC).", "r²SCAN single point, with a search for lower states, in our DFT code, 4 runs (72 atoms): 32 to 99 s each on 8 vCPUs (AMD EPYC).", "r²SCAN single point of a reference in our DFT code, 2 runs (2 atoms): 2 to 8 s each on 8 vCPUs (AMD EPYC).", "G₀W₀ of the host in our DFT code (2 atoms): 13 s on 16 vCPUs (AMD EPYC).", "G₀W₀ of a doped supercell in our DFT code (72 atoms): 37 s on 16 vCPUs (AMD EPYC)."]}